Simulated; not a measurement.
{"formula": "Zr2SeS2", "space_group": "C2/c", "property": "electric field gradients and quadrupole couplings", "method": {"name": "r²SCAN", "program": "dft", "known_error": "In our tests on 74 crystals, 83 quadrupole couplings of various elements lay typically 10% from the measured ones, and within 25% four times in five, though small ones can be far off."}, "notes": ["The gradients are for atoms at rest. Vzz is the tensor's principal value of largest size. A coupling is the size of eQVzz/h, for the isotope's tabulated quadrupole moment Q (Stone, IAEA, INDC(NDS)-0833, 2021). A site's number counts its element's sites in the structure's order."], "caution": "Some of these results are doubtful; see the notes after them.", "structure": {"cell": {"a": 6.419, "b": 11.035, "c": 6.402, "beta": 110.39}, "sites": [["Zr", "8f", 0.2378, 0.0876, 0.0029], ["Se", "4e", 0, 0.4055, 0.25], ["S", "4e", 0, 0.0866, 0.25], ["S", "4e", 0, 0.7482, 0.25]], "relaxed_in": "r²SCAN", "starting_structure": "a calculated one from the Alexandria database"}, "values": {"sites": {"Zr": {"Vzz_1e21_V_per_m2": 2.36, "asymmetry": 0.92, "isotope": "91Zr", "quadrupole_coupling_size_MHz": 10.0, "highest_NQR_line_MHz": 2.69}, "Se": {"Vzz_1e21_V_per_m2": 2.41, "asymmetry": 0.01}, "S1": {"Vzz_1e21_V_per_m2": 0.14, "asymmetry": 0.19, "Vzz_axis": "at 78° to its shortest bond (to Zr)", "isotope": "33S", "quadrupole_coupling_size_MHz": 0.228, "highest_NQR_line_MHz": 0.115}, "S2": {"Vzz_1e21_V_per_m2": -3.91, "asymmetry": 0.28, "Vzz_axis": "at 88° to its shortest bond (to Zr)", "isotope": "33S", "quadrupole_coupling_size_MHz": 6.56, "highest_NQR_line_MHz": 3.33}}}, "ground_state": {"method": "r²SCAN", "program": "dft", "energy_above_hull_meV_per_atom": 38, "magnetic_order": "none"}, "notes_on_the_results": {"notes": ["At S1, a coarser mesh of k-points changes the gradient by 12%.", "By Löwdin's projections, S1's p orbital along the axis of Vzz holds 1.54 electrons, and the two across it 1.55 each on average; S2's p orbital along the axis of Vzz holds 1.64 electrons, and the two across it 1.52 each on average. These counts move charge from anions to cations, so they compare only between sites with like neighbours, and to about 0.03 electron. In our tests an imbalance of under 0.2 electron followed the gradient poorly.", "At Zr and Se, a coarser mesh of k-points may change the gradient by up to a quarter, or by 0.04 × 10²¹ V/m² where it is small.", "Where the asymmetry is near 1, Vzz's sign and axis say little."]}, "run_times": {"this_property": ["r²SCAN single point with electric field gradients, 2 runs (10 atoms): 17 s (864 k-points) and 41 s (13×13×13 k-mesh) on 16 vCPUs (Intel Xeon).", "r²SCAN single point (10 atoms, 8×8×8 k-mesh): 11 s on 16 vCPUs (Intel Xeon).", "Together these used 18 vCPU-minutes."]}}